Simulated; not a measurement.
{"formula": "Ca2AuSi2", "space_group": "C2/m", "property": "plasma frequency and Fermi velocity", "method": {"name": "r²SCAN", "program": "The DFT code and BoltzTraP2 26.3.1", "known_error": "In our tests on 28 metals, its plasma frequencies missed the measured ones by 13% in the median and were mostly too high, most of all in the magnets Fe and FeSn, at 1.7 and 2.6 times the measured."}, "notes": ["BoltzTraP2 interpolated the bands from 1876 irreducible k-points. The sums over the Fermi surface are at 300 K, without spin–orbit coupling. The plasma frequency is Drude's, unscreened. All electrons are taken to have one mean free path λ, which isn't calculated. Correlations that make electrons heavier are left out."], "values": {"plasma_frequency_eV": 3.09, "rms_fermi_velocity_1e5_m_per_s": 5.02, "resistivity_times_mean_free_path_1e-16_ohm_m2": 27.7, "lowest_plasma_frequency_eV": 1.84, "highest_plasma_frequency_eV": 3.98, "resistivity_times_mean_free_path_along_best_axis_1e-16_ohm_m2": 19.0, "resistivity_times_mean_free_path_along_worst_axis_1e-16_ohm_m2": 68.1}, "structure": {"cell": {"a": 10.812, "b": 4.36, "c": 11.019, "beta": 120.83}, "sites": [["Ca", "4i", 0.047, 0, 0.34], ["Ca", "4i", 0.1953, 0, 0.1003], ["Au", "4i", 0.2497, 0, 0.676], ["Si", "4i", 0.3763, 0, 0.4254], ["Si", "4i", 0.4943, 0, 0.1068]], "relaxed_in": "r²SCAN", "starting_structure": "a calculated one from the Alexandria database"}, "ground_state": {"method": "r²SCAN", "program": "dft", "energy_above_hull_meV_per_atom": 18, "magnetic_order": "none"}, "notes_on_the_results": {"notes": ["The plasma frequency is 3.98 eV along b, 3.08 at 10° from a and 1.84 at 10° from the normal to the ab plane, with a root mean square of 3.09.", "The resistivity times λ is 19.0 × 10⁻¹⁶ Ω m² along b, 24.4 at 7° from a and 68.1 at 7° from the normal to the ab plane, with a harmonic mean of 27.7."]}, "run_times": {"this_property": ["r²SCAN single point with band energies, 7 runs (10 atoms, 240 k-points): from 6 s (bands at 128 k-points) to 44 s (bands at 1,876 k-points) on 16 vCPUs, summing to 2.1 min.", "BoltzTraP2, band interpolation and Boltzmann transport, 4 runs (10 atoms, 4 bands): from 3 s (128 irreducible k-points) to 16 s (1,876 irreducible k-points) on 4 vCPUs (AMD EPYC), summing to 25 s.", "Together these used 35 vCPU-minutes."]}}